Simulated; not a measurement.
{"formula": "CeMg2Si2", "space_group": "P4/mmm", "property": "plasma frequency and Fermi velocity", "method": {"name": "r²SCAN", "program": "The DFT code and BoltzTraP2 26.3.1", "known_error": "In our tests on 28 metals, its plasma frequencies missed the measured ones by 13% in the median and were mostly too high, most of all in the magnets Fe and FeSn, at 1.7 and 2.6 times the measured."}, "notes": ["BoltzTraP2 interpolated the bands from 1183 irreducible k-points. The sums over the Fermi surface are at 300 K, without spin–orbit coupling. The plasma frequency is Drude's, unscreened. All electrons are taken to have one mean free path λ, which isn't calculated. Correlations that make electrons heavier are left out.", "These are the figures of the magnetic order that is given, and can change much with that order.", "Where Ce's 4f states lie at the Fermi level, their correlation can make the real velocity and plasma frequency far lower.", "The remaining notes are on the crystal's structure and ground state.", "r²SCAN leaves the 4f electron of trivalent Ce at the Fermi level, which can make an insulator a metal. A partly filled 4f shell has several states in r²SCAN, and a calculation can end in one that is up to 0.1 eV per atom above the lowest.", "r²SCAN can give a metal moments that are too large, or that the real one lacks, and can choose the wrong order."], "values": {"plasma_frequency_eV": 1.5, "rms_fermi_velocity_1e5_m_per_s": 1.85, "resistivity_times_mean_free_path_1e-16_ohm_m2": 51.5, "lowest_plasma_frequency_eV": 1.33, "highest_plasma_frequency_eV": 1.58, "resistivity_times_mean_free_path_along_best_axis_1e-16_ohm_m2": 44.3, "resistivity_times_mean_free_path_along_worst_axis_1e-16_ohm_m2": 56.0}, "structure": {"cell": {"a": 4.237, "c": 5.83}, "sites": [["Ce", "1a", 0, 0, 0], ["Mg", "2e", 0, 0.5, 0.5], ["Si", "2h", 0.5, 0.5, 0.197]], "relaxed_in": "r²SCAN", "starting_structure": "a calculated one from the Materials Project"}, "ground_state": {"method": "r²SCAN", "program": "dft", "energy_above_hull_meV_per_atom": 0, "magnetic_order": "antiferromagnetic"}, "notes_on_the_results": {"notes": ["The plasma frequency is 1.58 eV in the ab plane and 1.33 along c, with a root mean square of 1.50.", "The resistivity times λ is 56.0 × 10⁻¹⁶ Ω m² in the ab plane and 44.3 along c, with a harmonic mean of 51.5."]}, "run_times": {"this_property": ["r²SCAN single point with band energies, 8 runs (10 atoms, 432 k-points, spin-polarised): from 29 s (bands at 64 k-points) to 48 s (bands at 592 k-points) on 16 vCPUs (AMD EPYC), summing to 5.2 min.", "BoltzTraP2, band interpolation and Boltzmann transport, 4 runs (10 atoms, 14 bands): from 4 s (64 irreducible k-points) to 11 s (1,183 irreducible k-points) on 4 vCPUs, summing to 25 s.", "Together these used 85 vCPU-minutes."]}}